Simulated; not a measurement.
{"series": "Au through openings in monolayer 1H-TaS₂", "what_changes": "the opening", "about": "These values are gathered from the members' own records, and the series may have further members that aren't given here. A pair of members is compared in the methods that have both. The methods disagree on it if two put it in opposite orders, each by more than any stated margin, and it's otherwise too close to tell if one is within that margin. Signs are counted likewise. A percentage is null where the mean size is within the margin. Agreement between methods doesn't show that they're right.", "quantities": [{"quantity": "the barrier for one neutral atom to pass through, from where it lands on the upper face (0 where it falls into the opening; a low one can hide a deep trap, as it leaves out the energy to get away), in eV", "methods_and_checks": ["Plane-wave PAW DFT in our DFT code, on a neutral, free-standing sheet. r²SCAN+rVV10 (in TaS₂ and NbS₂, rev-vdW-DF2) relaxed the minima and paths, which the learned potential PET-MAD-S 1.6 proposed, and the other functionals are single points at its structures. The barriers are unchecked, as we found no measured one for a metal's passage through a known opening. Against related measurements, mostly on supported sheets or bulk crystals, r²SCAN+rVV10 missed two of our marks. Taking a top under the free atom's energy plus 0.3 eV as passable, it gave 4 of 5 reported outcomes (3 of them inferred with DFT's help), but not the only one that was blocked, Au at bilayer silica. For K on graphene it gave a binding 46% (0.46 eV) stronger, and a height just over 7% lower, than those on graphite, against marks of 25% and 7%. It met our marks on 6 bond lengths in graphene's holes (1.2% off on average; 4 are EXAFS fits of N-doped carbon powders) and on adatoms' sites and magnetism (5 of 6 right, but not Co's site). The search can miss a lower path or minimum. A second one, with other random starts and twice the effort, moved 5 of 58 random cases' barriers by over 0.1 eV: one down by 0.4 eV (53%), and four up by 8 to 14%. Another learned potential led DFT to a barrier over 0.1 eV lower in 2 of 27 (by 4 to 5%), and to such a deeper minimum in 1 of 28 (by 7% of its binding). Cells about twice as large moved 10 barriers by 0.05 eV on average (1.5% of their mean, but 45% of the smallest), and their binding energies by up to 7%, though the cases that depend most on the k-mesh weren't among them. In 4 cases VASP, on the same structures, differed by up to 0.02 eV in the barrier (at most 8%) and up to 0.13 eV in the binding energy (29% of that one)."], "members": [{"member": "O in place of one S of the upper face", "rev-vdW-DF2": 2.85, "r²SCAN+rVV10": 2.81, "RPBE": 2.89}, {"member": "no defect", "rev-vdW-DF2": 3.33, "r²SCAN+rVV10": 3.53, "RPBE": 3.43}, {"member": "one S vacancy in the upper face", "rev-vdW-DF2": 4.15, "r²SCAN+rVV10": 4.33, "RPBE": 4.29}, {"member": "one Ta vacancy", "note": "A trap lies on the path, out of which the atom has to climb about 1.5 eV in rev-vdW-DF2, more than the barrier from above. In rev-vdW-DF2 the opening holds the atom 2.9 eV more tightly than the perfect sheet does, so getting away costs more than passing.", "rev-vdW-DF2": 0.24, "r²SCAN+rVV10": 0.22, "RPBE": 0.41}, {"member": "two S vacancies, one in each face and as close as they can be", "note": "In rev-vdW-DF2 the opening holds the atom 2.3 eV more tightly than the perfect sheet does, so getting away costs more than passing.", "rev-vdW-DF2": 1.13, "r²SCAN+rVV10": 1.04, "RPBE": 1.36}], "agreement": {"margin": 0.1, "all methods": {"on_each_member's_sign": {"agree": 5, "disagree": 0}, "on_each_pair's_order": {"agree": 10, "disagree": 0}}, "r²SCAN+rVV10 against rev-vdW-DF2": {"on_each_member's_sign": {"agree": 5, "disagree": 0}, "on_each_pair's_order": {"agree": 10, "disagree": 0}, "mean_difference": 0.046, "mean_absolute_difference_as_percent_of_the_mean_size": 4.5, "mean_absolute_difference_in_changes_between_members_as_percent_of_their_mean_size": 8.0}, "RPBE against rev-vdW-DF2": {"on_each_member's_sign": {"agree": 5, "disagree": 0}, "on_each_pair's_order": {"agree": 10, "disagree": 0}, "mean_difference": 0.136, "mean_absolute_difference_as_percent_of_the_mean_size": 5.8, "mean_absolute_difference_in_changes_between_members_as_percent_of_their_mean_size": 4.5}}}, {"quantity": "the atom's binding energy in the deepest minimum that was found at the opening with the sheet's atoms in their places, from the free atom (positive where it binds), in eV", "methods_and_checks": ["Plane-wave PAW DFT in our DFT code, on a neutral, free-standing sheet. r²SCAN+rVV10 (in TaS₂ and NbS₂, rev-vdW-DF2) relaxed the minima and paths, which the learned potential PET-MAD-S 1.6 proposed, and the other functionals are single points at its structures. The barriers are unchecked, as we found no measured one for a metal's passage through a known opening. Against related measurements, mostly on supported sheets or bulk crystals, r²SCAN+rVV10 missed two of our marks. Taking a top under the free atom's energy plus 0.3 eV as passable, it gave 4 of 5 reported outcomes (3 of them inferred with DFT's help), but not the only one that was blocked, Au at bilayer silica. For K on graphene it gave a binding 46% (0.46 eV) stronger, and a height just over 7% lower, than those on graphite, against marks of 25% and 7%. It met our marks on 6 bond lengths in graphene's holes (1.2% off on average; 4 are EXAFS fits of N-doped carbon powders) and on adatoms' sites and magnetism (5 of 6 right, but not Co's site). The search can miss a lower path or minimum. A second one, with other random starts and twice the effort, moved 5 of 58 random cases' barriers by over 0.1 eV: one down by 0.4 eV (53%), and four up by 8 to 14%. Another learned potential led DFT to a barrier over 0.1 eV lower in 2 of 27 (by 4 to 5%), and to such a deeper minimum in 1 of 28 (by 7% of its binding). Cells about twice as large moved 10 barriers by 0.05 eV on average (1.5% of their mean, but 45% of the smallest), and their binding energies by up to 7%, though the cases that depend most on the k-mesh weren't among them. In 4 cases VASP, on the same structures, differed by up to 0.02 eV in the barrier (at most 8%) and up to 0.13 eV in the binding energy (29% of that one)."], "members": [{"member": "O in place of one S of the upper face", "rev-vdW-DF2": 1.78, "r²SCAN+rVV10": 1.87, "RPBE": 1.0}, {"member": "no defect", "rev-vdW-DF2": 1.77, "RPBE": 0.93}, {"member": "one S vacancy in the upper face", "rev-vdW-DF2": 3.64, "r²SCAN+rVV10": 3.89, "RPBE": 2.69}, {"member": "one Ta vacancy", "rev-vdW-DF2": 4.68, "r²SCAN+rVV10": 5.17, "RPBE": 3.68}, {"member": "two S vacancies, one in each face and as close as they can be", "rev-vdW-DF2": 4.06, "r²SCAN+rVV10": 4.42, "RPBE": 3.01}]}]}